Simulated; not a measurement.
{"formula": "Fr2EuAgF6", "space_group": "Fm-3m", "property": "refractive index and optical absorption", "method": {"name": "r²SCAN by independent particles, moved to HSE06's gap, without excitons, local fields, phonons or spin–orbit coupling", "program": "dft", "known_error": "We have no test on magnets, and in our tests on 54 other crystals with direct gaps over 1.2 eV, it missed the refractive index measured below the gap by 3% on average."}, "notes": ["Spin–orbit coupling, which is left out, splits a partly filled f shell, and may change the gap and this spectrum markedly.", "The onsets share the error of HSE06's gap. We have no test on trivalent europium, whose empty 4f level may set the gap, and in our tests on three chalcogenides of divalent europium, whose gaps start from 4f levels, HSE06 was 1 to 1.5 eV narrower than the measured gap.", "The remaining notes are on the crystal's structure and ground state.", "Nearly all the compounds of Fr from which the hull is built are copies of like elements' compounds, so a missing competing phase is likelier than usual.", "r²SCAN puts Eu's filled 4f levels too high, which narrows the gap of a compound of divalent Eu or closes it, and its volume can be 5% too small. It also binds trivalent Eu too weakly, by about 0.6 eV for each Eu atom beyond its usual error, in our test against measurement.", "Beside the open 4f shell of trivalent Ce, Eu or Yb, the gap in r²SCAN usually opens at the 4f levels, and was 4 to 8 times too narrow in our tests on five oxides.", "r²SCAN can choose the wrong magnetic order, or give one to a crystal that really has none."], "caution": "Some of these results are doubtful; see the notes after them.", "values": {"refractive_index_at_long_wavelengths": 1.67, "electronic_permittivity": 2.79, "refractive_index_at_589_nm": 1.77, "abbe_number": 5.1, "onset_of_direct_absorption_at_1_per_μm_eV": 2.84, "onset_above_band_gap_eV": 0.0, "onset_of_direct_absorption_at_10_per_μm_eV": 2.95, "direct_absorption_at_589_nm_per_μm": 0, "efficiency_of_an_ideal_solar_cell_0.5_μm_thick_by_direct_absorption_percent": 5.8}, "structure": {"cell": {"a": 9.35}, "sites": [["Fr", "8c", 0.25, 0.25, 0.25], ["Ag", "4a", 0, 0, 0], ["Eu", "4b", 0.5, 0.5, 0.5], ["F", "24e", 0.2608, 0, 0]], "relaxed_in": "r²SCAN", "starting_structure": "a guess, made by putting other elements into another crystal's structure, with its cell estimated from like compounds, by learned potentials and a fit to DFT's volumes"}, "ground_state": {"method": "r²SCAN", "program": "dft", "energy_above_hull_meV_per_atom": 0, "magnetic_order": "antiferromagnetic", "kind_of_order_is_decided_in_this_method": false}, "notes_on_the_results": {"notes": ["Every transition is moved up by 2.48 eV, which makes the least direct gap 2.84 eV, as in HSE06. That is also its band gap.", "The transition across r²SCAN's least direct gap is forbidden or nearly so: its Kane energy 2|p|²/m is under 0.01 eV. No transition at that point up to 3.0 eV higher has a mean Kane energy of 1 eV.", "Some polarisation reaches 1 per μm at 2.84 eV, and at 2.93 eV all of them do, a spread of 0.09 eV.", "Up to 10 eV, the mean ε₂, smoothed by 0.1 eV, has peaks of 4.8 at 3.1 eV and 0.23 at 7.5 eV.", "Sunlight (AM1.5G) offers 2.8 mA/cm² above the band gap of 2.84 eV, of which a film 500 nm thick on a mirror, with no reflection at its front, absorbs 2.5. With only the radiative loss of a perfect absorber with that gap, a film's efficiency would be 5.8%. That is as uncertain as the absorption near the edge.", "The shift exceeds the gap that it corrects, so the strength of the absorption near the edge is uncertain. Where that absorption is strong, the index is uncertain too, even at long wavelengths. In a magnet one shift for all transitions is crude, and those within an ion's own shell, which colour many such crystals, are missing. Its magnetic order, with its orbitals, has less symmetry than the given structure, and so adds to any difference between polarisations. Domains, or warmth, would average that part out. r²SCAN misplaces the f levels of Eu, so the transitions from or to them are unreliable.", "The order of its spins splits polarisations that the given structure makes alike, so the spread of the onsets is unsure, and the birefringence may owe something to that order.", "The remaining notes are on the crystal's structure and ground state.", "Its Eu has a moment of about 6 μB, which marks it as trivalent, or nearly so. The real trivalent ion has no moment in its ground state, since its orbital moment, which is left out here, cancels its spin. r²SCAN also puts its one empty majority-spin 4f level at or just above the Fermi level, which closes any real gap or makes it far too narrow.", "The magnetic order is undecided, since the lowest states are too close to rank with confidence.", "A distortion to a lower symmetry strains the crystal by up to 0.4% and shifts atoms by up to 0.03 Å, which is averaged out in the structure that is given."]}, "run_times": {"this_property": ["HSE06 single point with band energies (20 atoms, 8 k-points, bands at 5 k-points, spin-polarised): 66 s on 32 vCPUs (Intel Xeon).", "r²SCAN single point with independent-particle optics, 2 runs (20 atoms, 96 k-points, spin-polarised): 61 s (1 k-point for the optics, 49 empty bands) and 13 min (103 empty bands, k·p interpolation between the k-points) on 16 vCPUs (AMD EPYC).", "Together these used 4.3 vCPU-hours."]}}